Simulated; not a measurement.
{"formula": "BaTiO3", "space_group": "R3m", "property": "a dopant's or impurity's charge states, levels and formation energy", "of": {"defect": "Rh on Ba's site"}, "series": ["Guests on Ba's site in BaTiO3 (R3m)", "Rh on Ba's site in different crystals"], "results": {"r²SCAN": {"method": {"name": "r²SCAN supercell at one k-point, searched from several starting structures in PBEsol, corrected for its size, and set against HSE06's band edges, with the energies of the states that are stable or nearly so from a larger supercell of 130 atoms", "program": "VASP 6.6.1 for the supercells and the alignment of the band edges, and our DFT code for the host's permittivities, gap in HSE06 and competing phases, with our own scripts for the search, the relaxations and the size correction", "known_error": "As it's run here, against 33 measured levels of 4d and 5d metals on a site (21 in Si or Ge), this method was 0.18 eV off on average, or 14% of the gap (35% at worst), and mostly too high, where guessing mid-gap is 26% off. Any that it didn't find in the gap (5) count as at its edge. That passed our mark. The tests of the method as it's run here weren't blind: the calculation, and our rules for which values count, were refined after results on those cases had been seen, though nothing was fitted to them. Formation energies were checked only for 8 interstitial 3d metals in Si, and were 0.43 eV (16%) from measured ones on average, and mostly too low.", "formation_energies": "They are VASP's, all raised by 0.07 eV, which is our DFT code's difference from it on single points at a charge of +1, each with its own elements. That is because VASP's PAW files here are lighter. At a charge of +3 the shifted energy still lies about 0.17 eV above our DFT code's."}, "values": {"host_band_gap_in_HSE06_eV": 3.96, "stable_charges": [3, 2, 1, 0, -1], "further_charges_may_be_stable": true, "transition_levels": [{"charges": "+3/+2", "above_valence_band_eV": 0.64, "below_conduction_band_eV": 3.32}, {"charges": "+2/+1", "above_valence_band_eV": 1.06, "below_conduction_band_eV": 2.9}, {"charges": "+1/0", "above_valence_band_eV": 2.51, "below_conduction_band_eV": 1.45}, {"charges": "0/-1", "above_valence_band_eV": 2.71, "below_conduction_band_eV": 1.25}], "formation_energy_with_fermi_level_at_valence_band_top_eV": {"+3": -1.63, "+2": -0.99, "+1": 0.07, "0": 2.58, "-1": 5.29}, "formation_energy_with_fermi_level_in_mid_gap_eV": 2.05, "growth_for_these_energies": {"favours_the_defect": "most", "chemical_potentials_from_elements_at_0_K_eV": {"Rh": 0.0, "Ba": -5.37}, "in_equilibrium_with": ["elemental Rh", "solid Ba₃Rh₁₄O₂₈ from the Materials Project", "solid Ba₄Ti₁₃O₃₀ from the Materials Project"]}, "unpaired_electrons": {"+3": null, "+2": 1, "+1": 0, "0": 1, "-1": 0}, "capture_of_a_carrier": {"charge_before": 0, "captures": "hole", "zero_phonon_line_eV": 2.51, "relaxation_energy_eV": 1.88, "mean_phonon_energy_meV": null, "huang_rhys_factor": null, "classical_barrier_to_nonradiative_capture_eV": null, "emission_peak_if_radiative_eV": null, "emission_width_at_300_K_eV": null}}, "bader_charges": {"method": "Bader's partition of r²SCAN's density in our DFT code, on VASP's structures and spins, in units of e. They are usually much smaller than formal charges.", "by_the_cell's_charge": {"+3": {"guest": 1.71, "atom_that_it_replaces": 1.58, "nearest_neighbours": [{"element": "O", "count": 5, "mean_charge": -1.07, "in_the_perfect_crystal": -1.29}]}, "+2": {"guest": 1.55, "atom_that_it_replaces": 1.58, "nearest_neighbours": [{"element": "O", "count": 5, "mean_charge": -1.14, "in_the_perfect_crystal": -1.29}]}, "+1": {"guest": 1.29, "atom_that_it_replaces": 1.58, "nearest_neighbours": [{"element": "O", "count": 5, "mean_charge": -1.19, "in_the_perfect_crystal": -1.29}]}, "0": {"guest": 0.95, "atom_that_it_replaces": 1.58, "nearest_neighbours": [{"element": "O", "count": 4, "mean_charge": -1.22, "in_the_perfect_crystal": -1.29}]}, "−1": {"guest": 0.61, "atom_that_it_replaces": 1.58, "nearest_neighbours": [{"element": "O", "count": 4, "mean_charge": -1.23, "in_the_perfect_crystal": -1.29}]}}}, "second_code": {"method": "Our DFT code repeated the stable states in r²SCAN as single points on VASP's structures and spins, with its own PAW files and its own energies of the elements. It then searched each for a lower electronic state, with the spin free and the atoms held. The structures, the band edges, any change in a larger supercell and any hydrogen-like estimate are taken from the first calculation, so those aren't checked.", "levels_above_valence_band": {"(+3/+2)": {"VASP_eV": 0.64, "dft_eV": 0.71, "difference_as_percent_of_the_gap": 2.0}, "(+2/+1)": {"VASP_eV": 1.06, "dft_eV": 1.16, "difference_as_percent_of_the_gap": 2.4}, "(+1/0)": {"VASP_eV": 2.51, "dft_eV": 2.48, "difference_as_percent_of_the_gap": -0.8}, "(0/−1)": {"VASP_eV": 2.71, "dft_eV": 2.71, "difference_as_percent_of_the_gap": -0.1}}, "formation_energy_from_the_elements_in_mid_gap": {"VASP_eV": 7.35, "dft_eV": 7.42, "difference_as_percent": 0.9}, "search_by_charge": {"+3": "It found no state more than 0.05 eV lower.", "+2": "It found no state more than 0.05 eV lower.", "+1": "It found no state more than 0.05 eV lower.", "0": "It found no state more than 0.05 eV lower.", "−1": "It found no state more than 0.05 eV lower."}}, "g0w0": {"method": "Our DFT code ran G₀W₀ from r²SCAN, without spin–orbit coupling, on the host's own cell, with a k-mesh of 4×4×4, and on the defect's closed shells, with the supercell's 60 sites and one k-point. A closed shell's quasiparticle gives the level with the atoms held, and our own code corrects that for the cell's size, taking its charge as a point. VASP's energy of the relaxation that follows is added where an electron leaves, and subtracted where one arrives. A level that takes several electrons at once is the mean of its steps. These levels weren't converged in the cell's size or checked against measurements, and a d or f level can depend strongly on the functional from which G₀W₀ starts.", "host's_gap_eV": 4.08, "levels": {"(+2/+1)": {"r²SCAN's_level_as_percent_of_HSE06's_gap": 27, "G₀W₀'s_level_above_its_valence_band_eV": 0.89, "as_percent_of_its_gap": 22, "steps": [{"from_charge": 1, "to_charge": 2, "G₀W₀'s_level_with_the_atoms_held_eV": 0.28, "r²SCAN's_relaxation_energy_eV": 0.66, "change_in_a_larger_supercell_eV": -0.05}]}, "(+1/0)": {"r²SCAN's_level_as_percent_of_HSE06's_gap": 63, "G₀W₀'s_level_above_its_valence_band_eV": 2.54, "as_percent_of_its_gap": 62, "steps": [{"from_charge": 1, "to_charge": 0, "G₀W₀'s_level_with_the_atoms_held_eV": 3.61, "r²SCAN's_relaxation_energy_eV": 1.07}]}, "(0/−1)": {"r²SCAN's_level_as_percent_of_HSE06's_gap": 68, "doubt": "Our DFT code warned of this quasiparticle, or it mixes several of r²SCAN's orbitals.", "G₀W₀'s_level_above_its_valence_band_eV": 2.85, "as_percent_of_its_gap": 70, "steps": [{"from_charge": -1, "to_charge": 0, "G₀W₀'s_level_with_the_atoms_held_eV": 1.87, "r²SCAN's_relaxation_energy_eV": 0.98}]}}}}, "HSE06": {"method": {"name": "HSE06 supercell at one k-point, with the atoms relaxed from where r²SCAN left them after a search in PBEsol, and corrected for its size, with r²SCAN's changes of energy in a larger supercell of 130 atoms", "program": "Our DFT code, after the semilocal runs in VASP 6.6.1, with our own scripts for the search, the relaxations and the size correction", "known_error": "As it's run here, against 33 measured levels of 4d and 5d metals on a site (21 in Si or Ge), this method was 0.12 eV off on average, or 10% of the gap (32% at worst), and mostly too high, where guessing mid-gap is 26% off. Any that it didn't find in the gap (6) count as at its edge. That passed our mark. The tests of the method as it's run here weren't blind: the calculation, and our rules for which values count, were refined after results on those cases had been seen, though nothing was fitted to them."}, "values": {"host_band_gap_eV": 4.16, "stable_charges": [3, 2, 1, 0, -1], "transition_levels": [{"charges": "+3/+2", "above_valence_band_eV": 0.46, "below_conduction_band_eV": 3.7}, {"charges": "+2/+1", "above_valence_band_eV": 0.92, "below_conduction_band_eV": 3.23}, {"charges": "+1/0", "above_valence_band_eV": 2.38, "below_conduction_band_eV": 1.78}, {"charges": "0/-1", "above_valence_band_eV": 2.76, "below_conduction_band_eV": 1.39}], "capture_of_a_carrier": {"charge_before": 0, "captures": "hole", "zero_phonon_line_eV": 2.38, "relaxation_energy_eV": 2.02, "mean_phonon_energy_meV": null, "huang_rhys_factor": null, "classical_barrier_to_nonradiative_capture_eV": null, "emission_peak_if_radiative_eV": null, "emission_width_at_300_K_eV": null}}}, "DD-RSH-CAM": {"method": {"name": "DD-RSH-CAM supercell at one k-point, with the atoms relaxed from where r²SCAN left them after a search in PBEsol, and corrected for its size, with r²SCAN's changes of energy in a larger supercell of 130 atoms", "program": "Our DFT code, after the semilocal runs in VASP 6.6.1, with our own scripts for the search, the relaxations and the size correction", "known_error": "As it's run here, against 31 measured levels of 4d and 5d metals on a site (21 in Si or Ge), this method was 0.17 eV off on average, or 13% of the gap (32% at worst), and mostly too high, where guessing mid-gap is 25% off. Any that it didn't find in the gap (6) count as at its edge. That passed our mark. It gave no value for 2 more. The tests of the method as it's run here weren't blind: the calculation, and our rules for which values count, were refined after results on those cases had been seen, though nothing was fitted to them."}, "values": {"host_band_gap_eV": 5.19, "stable_charges": [3, 2, 1, 0, -1], "further_charges_may_be_stable": true, "transition_levels": [{"charges": "+3/+2", "above_valence_band_eV": 0.93, "below_conduction_band_eV": 4.26}, {"charges": "+2/+1", "above_valence_band_eV": 1.29, "below_conduction_band_eV": 3.9}, {"charges": "+1/0", "above_valence_band_eV": 2.77, "below_conduction_band_eV": 2.42}, {"charges": "0/-1", "above_valence_band_eV": 3.52, "below_conduction_band_eV": 1.67}], "capture_of_a_carrier": {"charge_before": 0, "captures": "hole", "zero_phonon_line_eV": 2.77, "relaxation_energy_eV": 2.15, "mean_phonon_energy_meV": null, "huang_rhys_factor": null, "classical_barrier_to_nonradiative_capture_eV": null, "emission_peak_if_radiative_eV": null, "emission_width_at_300_K_eV": null}}}}, "agreement": "The functionals r²SCAN, HSE06 and DD-RSH-CAM agree that this defect can turn positive (a donor level) or negative (an acceptor level), and that it is stable at a charge of +3, +2, +1, 0 and −1. A level counts here however deep it is, and needn't dope the crystal. Further charges may be stable in r²SCAN and DD-RSH-CAM. Of the levels that can be compared, (+1/0) differs most: r²SCAN, HSE06 and DD-RSH-CAM put it 63%, 57% and 53% of the way up their gaps, and differ by 10% of the gap. These results aren't independent: the hybrids start from r²SCAN's structures and spins, or from each other's, and try no other charge, and r²SCAN takes HSE06's band edges.", "formation_energy_from_the_elements_in_mid_gap": {"about": "The guest comes from its element at 0 K, and any atom that it replaces returns to its own, so no compound limits their chemical potentials. The Fermi level is in the middle of HSE06's gap, and each method has its own lowest charge there. The elements have r²SCAN's structures and magnetic orders in each method, but for weak moments and moves worth under 0.05 eV, and any change that r²SCAN found in a larger supercell is added in each. Unless it's noted otherwise, the r²SCAN and rev-vdW-DF2 values are VASP's, shifted by our DFT code's difference from it on single points in r²SCAN. The HSE06 value comes from the same code and supercells as its levels, with no dispersion forces. The rev-vdW-DF2 value comes from single points in VASP on r²SCAN's structures and spins, at each charge within 0.5 eV of the lowest in r²SCAN. HSE06's and rev-vdW-DF2's formation energies haven't been checked against measurements. HSE06's value rests on elemental Rh, and a hybrid is poorly suited to a metal with partly filled d bands.", "r²SCAN": {"program": "VASP, shifted towards our DFT code", "charge": 1, "energy_eV": 7.42}, "HSE06": {"program": "our DFT code", "charge": 1, "energy_eV": 6.79, "by_charge_with_fermi_level_at_valence_band_top_eV": {"+3": 3.33, "+2": 3.79, "+1": 4.71, "0": 7.09, "−1": 9.86}}, "rev-vdW-DF2": {"program": "VASP, shifted towards our DFT code", "charge": 1, "energy_eV": 7.67}, "agreement": {"on_the_sign": "they agree", "spread_eV": 0.88, "spread_as_percent_of_the_mean_size": 12}}, "explaining_quantities": {"about": "These are for the first supercell, and the charges that came out stable, except those whose energy is only an estimate. Each functional relaxes from the last one's structure, and stops once it's predicted to gain under 8 meV more (16 in r²SCAN, after its first step), so distances may be a few hundredths of an Å off its own minimum, or still the last one's. One k-point can split bonds that should be equal, by as much as 6% for a soft centre in a narrow gap, and so a splitting of that size doesn't show a real distortion. A guest's move off its site may be false too. Orbitals are Kohn–Sham ones at the supercell's one k-point, which misses the band edges, and count from that functional's own valence-band top with no correction for the cell's charge, so they aren't transition levels. The nearest atoms needn't all be bonded.", "host_band_edges_on_r²SCAN's_structure_with_the_mean_potentials_aligned": {"r²SCAN": {"valence_band_top_eV": 0.0, "conduction_band_bottom_eV": 2.83}, "HSE06": {"valence_band_top_eV": -0.73, "conduction_band_bottom_eV": 3.23}}, "host_static_permittivity_in_r²SCAN_principal_values": [23.8, 46.5, 46.5], "r²SCAN": {"moments_and_shares": "within VASP's atomic spheres", "nearest_atoms_of_the_replaced_atom_Å": {"O": [2.79, 2.79, 2.8, 2.84, 2.84, 2.84, 2.84, 2.84, 2.85, 2.91, 2.91, 2.91]}, "by_charge": {"+3": {"is_settled": false, "nearest_atoms_Å": {"O": [1.89, 1.91, 1.91, 2.06, 2.1, 3.22, 3.23, 3.51], "Ti": [2.91, 2.92], "Ba": [3.44, 3.47]}, "guest_off_its_site_Å": 1.02, "largest_move_of_a_host_atom_Å": 0.64, "the_cell's_moment_μB": 2, "moment_on_the_guest_μB": 1.01, "highest_filled_orbital": {"eV": -0.17, "percent_on_the_guest": 5}, "lowest_empty_orbital": {"eV": 0.37, "percent_on_the_guest": 50}}, "+2": {"nearest_atoms_Å": {"O": [1.92, 2.0, 2.01, 2.07, 2.1, 3.18, 3.22, 3.51], "Ti": [2.91, 2.92], "Ba": [3.44, 3.49]}, "guest_off_its_site_Å": 0.98, "largest_move_of_a_host_atom_Å": 0.53, "the_cell's_moment_μB": 1, "moment_on_the_guest_μB": 0.66, "highest_filled_orbital": {"eV": 0.08, "percent_on_the_guest": 48}, "lowest_empty_orbital": {"eV": 0.67, "percent_on_the_guest": 64}}, "+1": {"nearest_atoms_Å": {"O": [1.93, 2.13, 2.13, 2.13, 2.15, 3.17, 3.18], "Ti": [2.88, 2.89, 3.52], "Ba": [3.43, 3.45]}, "guest_off_its_site_Å": 0.98, "largest_move_of_a_host_atom_Å": 0.4, "the_cell's_moment_μB": 0, "highest_filled_orbital": {"eV": 0.45, "percent_on_the_guest": 67}, "lowest_empty_orbital": {"eV": 2.45, "percent_on_the_guest": 60}}, "0": {"nearest_atoms_Å": {"O": [2.0, 2.01, 2.09, 2.09, 3.23, 3.25, 3.26], "Ti": [2.89, 2.96, 3.0, 3.1], "Ba": [2.9]}, "guest_off_its_site_Å": 1.39, "largest_move_of_a_host_atom_Å": 0.26, "the_cell's_moment_μB": 1, "moment_on_the_guest_μB": 0.82, "highest_filled_orbital": {"eV": 1.34, "percent_on_the_guest": 78}, "lowest_empty_orbital": {"eV": 2.35, "percent_on_the_guest": 76}}, "-1": {"nearest_atoms_Å": {"O": [2.06, 2.06, 2.08, 2.08, 3.27, 3.36, 3.37], "Ti": [2.68, 2.87, 2.89, 3.09], "Ba": [2.76]}, "guest_off_its_site_Å": 1.6, "largest_move_of_a_host_atom_Å": 0.33, "the_cell's_moment_μB": 0, "highest_filled_orbital": {"eV": 1.57, "percent_on_the_guest": 79}, "lowest_empty_orbital": {"eV": 2.89, "percent_on_the_guest": 2}}}}, "HSE06": {"moments_and_shares": "Hirshfeld's and Voronoi's, in our DFT code", "nearest_atoms_of_the_replaced_atom_Å": {"O": [2.77, 2.77, 2.77, 2.84, 2.84, 2.84, 2.84, 2.84, 2.85, 2.93, 2.93, 2.94]}, "by_charge": {"+3": {"nearest_atoms_Å": {"O": [1.86, 1.86, 1.87, 2.03, 2.08, 3.26, 3.3, 3.54], "Ti": [2.9, 2.9], "Ba": [3.41, 3.46]}, "guest_off_its_site_Å": 1.05, "largest_move_of_a_host_atom_Å": 0.69, "the_cell's_moment_μB": 2, "moment_on_the_guest_μB": 1.01, "highest_filled_orbital": {"eV": -0.17, "percent_on_the_guest": 1}, "lowest_empty_orbital": {"eV": 1.68, "percent_on_the_guest": 44}}, "+2": {"nearest_atoms_Å": {"O": [1.89, 1.96, 1.98, 2.04, 2.08, 3.23, 3.28], "Ti": [2.89, 2.91, 3.54], "Ba": [3.42, 3.48]}, "guest_off_its_site_Å": 1.01, "largest_move_of_a_host_atom_Å": 0.56, "the_cell's_moment_μB": 1, "moment_on_the_guest_μB": 0.68, "highest_filled_orbital": {"eV": -0.04, "percent_on_the_guest": 25}, "lowest_empty_orbital": {"eV": 1.99, "percent_on_the_guest": 58}}, "+1": {"nearest_atoms_Å": {"O": [1.9, 2.1, 2.1, 2.11, 2.13, 3.21, 3.22], "Ti": [2.88, 2.89, 3.49], "Ba": [3.42, 3.44]}, "guest_off_its_site_Å": 1.0, "largest_move_of_a_host_atom_Å": 0.43, "the_cell's_moment_μB": 0, "highest_filled_orbital": {"eV": 0.27, "percent_on_the_guest": 50}, "lowest_empty_orbital": {"eV": 3.91, "percent_on_the_guest": 52}}, "0": {"nearest_atoms_Å": {"O": [1.99, 2.0, 2.08, 2.08, 3.27, 3.28, 3.29], "Ti": [2.87, 2.96, 3.0, 3.12], "Ba": [2.9]}, "guest_off_its_site_Å": 1.39, "largest_move_of_a_host_atom_Å": 0.27, "the_cell's_moment_μB": 1, "moment_on_the_guest_μB": 0.82, "highest_filled_orbital": {"eV": 1.16, "percent_on_the_guest": 67}, "lowest_empty_orbital": {"eV": 3.92, "percent_on_the_guest": 66}}, "-1": {"nearest_atoms_Å": {"O": [2.06, 2.06, 2.08, 2.08, 3.32, 3.41, 3.42], "Ti": [2.63, 2.86, 2.87, 3.12], "Ba": [2.74]}, "guest_off_its_site_Å": 1.64, "largest_move_of_a_host_atom_Å": 0.34, "the_cell's_moment_μB": 0, "highest_filled_orbital": {"eV": 1.69, "percent_on_the_guest": 78}, "lowest_empty_orbital": {"eV": 4.34, "percent_on_the_guest": 2}}}}, "DD-RSH-CAM": {"moments_and_shares": "Hirshfeld's and Voronoi's, in our DFT code", "nearest_atoms_of_the_replaced_atom_Å": {"O": [2.77, 2.77, 2.77, 2.84, 2.84, 2.84, 2.84, 2.84, 2.85, 2.94, 2.94, 2.94]}, "by_charge": {"+3": {"nearest_atoms_Å": {"O": [1.87, 1.87, 1.93, 2.05, 2.09, 3.21, 3.29], "Ti": [2.89, 2.93, 3.51], "Ba": [3.4, 3.51]}, "guest_off_its_site_Å": 1.03, "largest_move_of_a_host_atom_Å": 0.64, "the_cell's_moment_μB": 2, "moment_on_the_guest_μB": 0.57, "highest_filled_orbital": {"eV": -0.15, "percent_on_the_guest": 11}, "lowest_empty_orbital": {"eV": 2.73, "percent_on_the_guest": 24}}, "+2": {"nearest_atoms_Å": {"O": [1.87, 1.94, 1.98, 2.03, 2.06, 3.24, 3.28], "Ti": [2.89, 2.91, 3.53], "Ba": [3.42, 3.48]}, "guest_off_its_site_Å": 1.02, "largest_move_of_a_host_atom_Å": 0.57, "the_cell's_moment_μB": 1, "moment_on_the_guest_μB": 0.77, "highest_filled_orbital": {"eV": -0.11, "percent_on_the_guest": 11}, "lowest_empty_orbital": {"eV": 3.07, "percent_on_the_guest": 62}}, "+1": {"nearest_atoms_Å": {"O": [1.89, 2.08, 2.09, 2.1, 2.11, 3.22, 3.23], "Ti": [2.87, 2.89, 3.48], "Ba": [3.42, 3.46]}, "guest_off_its_site_Å": 1.0, "largest_move_of_a_host_atom_Å": 0.45, "the_cell's_moment_μB": 0, "highest_filled_orbital": {"eV": 0.07, "percent_on_the_guest": 40}, "lowest_empty_orbital": {"eV": 5.0, "percent_on_the_guest": 51}}, "0": {"nearest_atoms_Å": {"O": [1.99, 2.0, 2.07, 2.08, 3.27, 3.28, 3.29], "Ti": [2.88, 2.96, 2.99, 3.12], "Ba": [2.9]}, "guest_off_its_site_Å": 1.4, "largest_move_of_a_host_atom_Å": 0.27, "the_cell's_moment_μB": 1, "moment_on_the_guest_μB": 0.86, "highest_filled_orbital": {"eV": 1.07, "percent_on_the_guest": 66}, "lowest_empty_orbital": {"eV": 5.21, "percent_on_the_guest": 56}}, "-1": {"nearest_atoms_Å": {"O": [2.06, 2.06, 2.08, 2.08, 3.33, 3.4, 3.41], "Ti": [2.66, 2.85, 2.86, 3.1], "Ba": [2.75]}, "guest_off_its_site_Å": 1.63, "largest_move_of_a_host_atom_Å": 0.35, "the_cell's_moment_μB": 0, "highest_filled_orbital": {"eV": 1.9, "percent_on_the_guest": 78}, "lowest_empty_orbital": {"eV": 5.37, "percent_on_the_guest": 1}}}}}, "structure": {"host": {"relaxed_in": "r²SCAN", "relaxed_by": "our DFT code", "cell": {"a": 5.68, "c": 6.994}, "sites": [["Ba", "3a", 0, 0, 0], ["Ti", "3a", 0, 0, 0.4865], ["O", "9b", 0.1634, 0.8366, 0.3496]], "starting_structure": "a measured one from the Crystallography Open Database"}, "defect_in_r²SCAN": {"supercell_vectors_Å": [[-5.68, 6.558, -4.663], [2.84, 8.198, 4.663], [5.68, 6.558, -4.663]], "the_16_nearest_atoms_from_the_guest_by_charge_Å": {"+3, not settled": [["O", 0.93, 0.57, -1.54], ["O", -1.59, 0.52, -0.91], ["O", 1.72, -0.41, 0.74], ["O", -0.33, -1.68, -1.14], ["O", 0.61, 1.87, 0.72], ["Ti", 2.47, 1.5, -0.4], ["Ti", -0.47, -0.34, -2.86], ["O", 0.92, -2.92, 0.99], ["O", -2.08, 2.27, 1.01], ["Ba", 2.38, -1.96, -1.52], ["Ba", -0.52, 3.07, -1.52], ["O", -1.99, -2.75, 0.91], ["O", 0.88, -1.14, 3.26], ["O", -3.43, -0.3, 0.92], ["O", -0.52, 1.34, 3.26], ["Ti", -0.68, 2.95, 1.92]], "+2": [["O", 0.95, 0.59, -1.56], ["O", -0.33, -1.64, -1.1], ["O", 1.85, -0.38, 0.7], ["O", -1.65, 0.59, -1.11], ["O", 0.61, 1.88, 0.72], ["Ti", -0.48, -0.25, -2.86], ["Ti", 2.49, 1.46, -0.43], ["O", 0.93, -2.89, 0.97], ["O", -2.05, 2.27, 0.98], ["Ba", 2.38, -1.93, -1.55], ["Ba", -0.5, 3.09, -1.56], ["O", -1.98, -2.75, 0.9], ["O", -3.39, -0.3, 0.9], ["O", 0.89, -1.1, 3.24], ["Ti", -0.64, 2.96, 1.88], ["O", -0.52, 1.36, 3.25]], "+1": [["O", 0.96, 0.57, -1.57], ["O", -1.69, 0.55, -1.16], ["O", -0.38, -1.72, -1.2], ["O", 1.97, -0.36, 0.73], ["O", 0.66, 1.9, 0.75], ["Ti", -0.48, -0.31, -2.82], ["Ti", 2.48, 1.42, -0.41], ["O", 0.94, -2.88, 0.94], ["O", -2.03, 2.25, 0.96], ["Ba", 2.37, -1.93, -1.55], ["Ba", -0.49, 3.04, -1.56], ["Ti", -0.61, 2.92, 1.86], ["O", -3.39, -0.32, 0.9], ["O", -1.98, -2.78, 0.89], ["Ti", 2.25, -1.99, 1.87], ["O", 0.9, -1.12, 3.24]], "0": [["O", 1.72, 0.59, 0.84], ["O", -1.01, -0.99, -1.43], ["O", 0.32, 1.47, -1.45], ["O", 0.31, -1.85, 0.92], ["Ti", 1.82, -1.14, 1.93], ["Ba", 2.0, -1.16, -1.75], ["Ti", 1.84, 2.27, -0.48], ["Ti", -1.03, -2.79, -0.44], ["Ti", -1.02, 0.6, -2.86], ["O", 0.39, -0.22, 3.2], ["O", 0.4, 3.12, 0.82], ["O", -2.52, -1.91, 0.82], ["O", -2.51, 1.44, -1.58], ["O", 3.14, -1.83, 0.82], ["O", 3.16, 1.41, -1.49], ["O", 0.36, -3.46, -1.48]], "-1": [["O", 0.12, -1.8, 1.0], ["O", 1.62, 0.79, 1.01], ["O", -1.27, -0.9, -1.39], ["O", 0.15, 1.55, -1.38], ["Ti", 1.6, -0.95, 1.92], ["Ba", 1.86, -1.08, -1.72], ["Ti", 1.63, 2.33, -0.39], ["Ti", -1.21, -2.59, -0.39], ["Ti", -1.2, 0.68, -2.76], ["O", 0.22, -0.13, 3.27], ["O", 0.22, 3.23, 0.9], ["O", -2.7, -1.82, 0.9], ["O", -2.7, 1.55, -1.52], ["O", 2.96, -1.71, 0.87], ["O", 2.99, 1.49, -1.42], ["O", 0.2, -3.34, -1.42]]}}}, "notes": {"on all the methods": ["Charges from +3 to −1 were calculated, in a supercell of 60 atoms whose images lie 9.8 Å apart. There, at one mean-value k-point, away from Γ, VASP relaxed 104 defect structures with PBEsol, and then, with r²SCAN, the best at each charge that the defect held. A relaxation stops, often at its first step in the second functional, once it is predicted to gain under 4 meV more in the first or 8 meV in the second (16 after its first step), and that gain is counted. One that runs out of steps may have up to 50 meV left. The size correction (after Kumagai and Oba) uses a static permittivity of 24 to 47 by axis. Of the structures in PBEsol, 60 began from random distortions, at charges of +3, +2, +1, 0 and −1. Where PBEsol left other forms near the best there, the lowest few were relaxed in r²SCAN too. Last, six in PBEsol began from the best structure of a nearby charge. That stage found no clearly lower state that is counted.", "Only the nearest neighbours are listed, so longer bonds may be left out.", "Every value leaves out spin–orbit coupling, which in r²SCAN hardly changes the host's gap.", "The host was relaxed with its symmetry kept. On a coarser k-mesh that both codes took, VASP's gap with the supercell's PAW files differs from our DFT code's in HSE06 by −0.079 eV (−2.0%), and in DD-RSH-CAM by −0.089 eV (−1.8%). The conduction-band bottom is set by our DFT code's gap, so depths below it from VASP's cells would change by as much against VASP's own.", "DD-RSH-CAM's share of exact exchange comes from the electronic permittivity in r²SCAN, and wasn't made self-consistent. Fitted to the screening in the random-phase approximation on r²SCAN's bands, its inverse range is 1.46 Å⁻¹.", "The search can still miss a lower structure. In 91 settled defects of a random sample, twelve further random starting structures at each charge that they held lowered the least energy at some Fermi level by over 0.1 eV in 11, in r²SCAN's first supercell. The median of those falls was 0.4 eV (17% of the gap), and the largest 1.9 eV. Counting unstable charges too, 27 of 424 states fell by over 0.1 eV. This record's values include no such further random structures.", "To scale any error here, 0.1 eV is 2.5% of this crystal's gap in HSE06. The tests and other runs of ours that the methods' notes cite mostly used earlier builds of the programs."], "on r²SCAN": ["Aligned by the mean electrostatic potential, HSE06's valence-band top lies 0.73 eV below r²SCAN's, and its conduction-band bottom 0.41 eV above r²SCAN's, whose gap is 2.83 eV with the supercell's settings. Unless it is said below, a deep level stays put while those edges move, so its depth changes by that edge's shift.", "With r²SCAN, VASP also relaxed the states that are stable or nearly so in a larger supercell, of 130 atoms whose images lie 12.7 Å apart, and corrected them likewise. That changed their energies by +0.08 eV at +3, +0.05 eV at +2, +0.01 eV at +1, +0.01 eV at 0 and +0.01 eV at −1. The results include those changes, while the structures and the relaxation that follows a capture are the first cell's. Any other charge takes the change of the nearest one that was repeated. Counting from the valence-band top, the first cell alone gave (+3/+2) at 0.66 eV; (+2/+1) at 1.11 eV; (+1/0) at 2.51 eV; (0/−1) at 2.71 eV.", "At a charge of +1, it has 5 O at 1.93 to 2.15 Å, where Ba had 12 O at 2.78 to 2.93 Å (of which 7 O are now 3.17 to 3.90 Å away), and lies 1.0 Å off the site. At a charge of 0, with one unpaired electron and 80% of the atoms' spin on one Rh, it has 4 O at 2.00 to 2.09 Å, where Ba had 12 O at 2.78 to 2.93 Å (of which 8 O are now 3.23 to 4.02 Å away), and lies 1.4 Å off the site. At a charge of +2, with one unpaired electron and 63% of the atoms' spin on one Rh, it has 5 O at 1.92 to 2.10 Å, where Ba had 12 O at 2.78 to 2.93 Å (of which 7 O are now 3.18 to 3.90 Å away), and lies 1.0 Å off the site. At a charge of +3, with two unpaired electrons and 52% of the atoms' spin on one Rh, it has 5 O at 1.89 to 2.10 Å, where Ba had 12 O at 2.78 to 2.93 Å (of which 7 O are now 3.22 to 3.92 Å away), and lies 1.0 Å off the site. At a charge of −1, it has 4 O at 2.07 Å, where Ba had 12 O at 2.78 to 2.93 Å (of which 8 O are now 3.27 to 4.23 Å away), and lies 1.6 Å off the site.", "At a charge of 0 the defect can capture a hole from the valence-band top, which frees 2.51 eV. The atoms then move, by 11.2 amu^½ Å in mass-weighted distance, and give 1.88 eV to phonons, so the emission peaks at 0.63 eV. Of that relaxation, 0.32 eV is the correction for the cell's size, mostly for the ions' polarisation beyond it. The motion and its forces are only those within the cell. Any error in HSE06's gap passes into these energies. So this capture's relaxation probably includes a step from one well to another, which one pair of parabolas doesn't describe, and no phonon energy, Huang–Rhys factor, barrier or width is given. This isn't the light of a transition within Rh's own d or f shells, which wasn't calculated. By these energies so much of what the capture frees goes to phonons that it would hardly give light, so its peak is only for information. The hole is taken from its band's edge, though by this method it first traps itself in this crystal, by 0.28 eV, which would lower the zero-phonon line by as much. In our tests of an earlier version of this method in GaN, emission peaks were 0.15 to 0.9 eV too low, or 4 to 26% of its gap.", "Where Rh has a partly filled d or f shell, its levels are less sure, since r²SCAN misplaces such a shell. The spin isn't settled, since in the first supercell, with no unpaired electrons the charge of +3 lies only about 0.07 eV higher than with two.", "O₂ is taken as no richer than at 1000 K and 1 bar, and all else is at 0 K. With the Fermi level less than 0.54 eV above the valence-band top its energy is below zero, so it would form until it had pushed the Fermi level back.", "The level (+3/+2) lies inside r²SCAN's own valence band, and would leave the gap if it moved with that edge to HSE06's. The charge 0 is stable by only 0.10 eV, which is within this method's error, so it may not be stable at all. In such a compound of Ti, HSE06's gap may be too wide as well as too narrow, and the levels' depths err with it. The edges' error also passes into the formation energies of charged states, and of those with a shallow or localised carrier.", "The chemical potentials rest on energies at 0 K in r²SCAN, by our DFT code, of the elements, the host and any competing phases, each relaxed within its symmetry and searched for lower magnetic states in small cells. Those phases were picked from lists of known and predicted crystals by earlier calculations and learned potentials' estimates, so one may have been missed. Unmeasured cells that seem to be only the host with a little of the guest weren't counted.", "The potentials depend on a compound of which our lists have no measured structure. If it isn't really so stable, the defect would usually cost less.", "No charge more positive than +3 was calculated, though it may reach one, so a level may be missing, and the formation energy too high."], "on HSE06": ["Our DFT code then relaxed the perfect cell and six of the defect's structures in HSE06, on the same lattice. The perfect cell's atoms moved by up to 0.04 Å, which gained 0.23 eV, and the defect's structures were given the same moves beforehand. The valence-band top and the gap of 4.16 eV are HSE06's by our DFT code for the crystal's own cell, whose atoms were relaxed likewise, but on a k-mesh and with its symmetry kept. That widened the gap by 0.20 eV.", "At each structure's end our DFT code searched for a lower electronic state, with the net spin free. The atoms were held in that search, so it can miss a state that is lower only once they have moved. For the states that count it found none more than 0.03 eV lower.", "With r²SCAN, VASP also relaxed the states that are stable or nearly so in a larger supercell, of 130 atoms whose images lie 12.7 Å apart, and corrected them likewise. That changed their energies by +0.08 eV at +3, +0.05 eV at +2, +0.01 eV at +1, +0.01 eV at 0 and +0.01 eV at −1. HSE06 wasn't run in that cell, and its energies at those charges are given the same changes. Any other charge takes the change of the nearest one that was repeated.", "As the Fermi level rises through the gap, the defect's charge goes from +3 to +2, then +1, then 0, then −1. (+3/+2) lies 0.46 eV above the valence-band top and 3.70 eV below the conduction-band bottom. (+2/+1) lies 0.92 eV above the valence-band top and 3.23 eV below the conduction-band bottom. (+1/0) lies 2.38 eV above the valence-band top and 1.78 eV below the conduction-band bottom. (0/−1) lies 2.76 eV above the valence-band top and 1.39 eV below the conduction-band bottom.", "Counting from the valence-band top, the study from r²SCAN's energies, in HSE06's gap of 3.96 eV on r²SCAN's structure, has (+3/+2) at 0.64 eV; (+2/+1) at 1.06 eV; (+1/0) at 2.51 eV; (0/−1) at 2.71 eV.", "At a charge of +1, it has 5 O at 1.90 to 2.13 Å, where Ba had 12 O at 2.75 to 2.95 Å (of which 7 O are now 3.21 to 3.95 Å away), and lies 1.0 Å off the site. At a charge of +2, with one unpaired electron and 64% of the atoms' spin on one Rh, it has 5 O at 1.89 to 2.08 Å, where Ba had 12 O at 2.75 to 2.95 Å (of which 7 O are now 3.23 to 3.96 Å away), and lies 1.0 Å off the site. At a charge of 0, with one unpaired electron and 80% of the atoms' spin on one Rh, it has 4 O at 1.99 to 2.08 Å, where Ba had 12 O at 2.75 to 2.95 Å (of which 8 O are now 3.27 to 4.05 Å away), and lies 1.4 Å off the site. At a charge of +3, with two unpaired electrons and 73% of the atoms' spin on one Rh and one O, it has 5 O at 1.86 to 2.08 Å, where Ba had 12 O at 2.75 to 2.95 Å (of which 7 O are now 3.26 to 3.98 Å away), and lies 1.0 Å off the site. At a charge of −1, it has 4 O at 2.07 Å, where Ba had 12 O at 2.75 to 2.95 Å (of which 8 O are now 3.32 to 4.28 Å away), and lies 1.6 Å off the site.", "The defect's own relaxation in HSE06 gained 0.23 eV at +3, 0.15 eV at +2, 0.10 eV at +1, 0.05 eV at 0 and 0.04 eV at −1.", "At a charge of 0 the defect can capture a hole from the valence-band top, which frees 2.38 eV. The atoms then move, by 11.7 amu^½ Å in mass-weighted distance, and give 2.02 eV to phonons, so the emission peaks at 0.36 eV. Of that relaxation, 0.36 eV is the correction for the cell's size, mostly for the ions' polarisation beyond it. The motion and its forces are only those within the cell. Any error in HSE06's gap passes into these energies. So this capture's relaxation probably includes a step from one well to another, which one pair of parabolas doesn't describe, and no phonon energy, Huang–Rhys factor, barrier or width is given. This isn't the light of a transition within Rh's own d or f shells, which wasn't calculated. By these energies so much of what the capture frees goes to phonons that it would hardly give light, so its peak is only for information. This hybrid's light, as it's calculated here, wasn't checked against measurement.", "Where Rh has a partly filled d or f shell, its levels are less sure, since its starting structures and spins come from semilocal functionals, and a hybrid too can misplace such a shell.", "In such a compound of Ti, HSE06's gap may be too wide as well as too narrow, and the levels' depths err with it.", "The search can miss holes that are trapped on separate anions, and the hybrid was given a further start for them only where its notes say so, on one choice of atoms. So a state with several holes may lie lower than any here, by some tenths of an eV or more, which would move or add levels on the valence band's side."], "on DD-RSH-CAM": ["Our DFT code then relaxed the perfect cell and six of the defect's structures in DD-RSH-CAM, on the same lattice. The perfect cell's atoms moved by up to 0.04 Å, which gained 0.33 eV, and the defect's structures were given the same moves beforehand. The valence-band top and the gap of 5.19 eV are DD-RSH-CAM's by our DFT code for the crystal's own cell, whose atoms were relaxed likewise, but on a k-mesh and with its symmetry kept. That widened the gap by 0.26 eV. DD-RSH-CAM's share of exact exchange falls from 100% at short range to 19% at long range, which is the inverse of the crystal's electronic permittivity, and is half way between at 0.3 Å. Where a band edge is made of d levels whose shell isn't full, DD-RSH-CAM's gap can be far too wide: by 1 to 3 eV in the monoxides from MnO to NiO (Liu et al., 2020, J. Phys.: Condens. Matter 32, 015502). In our tests it is 0.7 eV too wide in TiO₂, whose shell is empty, and in LiCoO₂, whose cobalt has no moment, it is 6.5 eV where HSE06 gives 4.2.", "At each structure's end our DFT code searched for a lower electronic state, with the net spin free. The atoms were held in that search, so it can miss a state that is lower only once they have moved. For the states that count it found none more than 0.03 eV lower.", "With r²SCAN, VASP also relaxed the states that are stable or nearly so in a larger supercell, of 130 atoms whose images lie 12.7 Å apart, and corrected them likewise. That changed their energies by +0.08 eV at +3, +0.05 eV at +2, +0.01 eV at +1, +0.01 eV at 0 and +0.01 eV at −1. DD-RSH-CAM wasn't run in that cell, and its energies at those charges are given the same changes. Any other charge takes the change of the nearest one that was repeated.", "As the Fermi level rises through the gap, the defect's charge goes from +3 to +2, then +1, then 0, then −1. (+3/+2) lies 0.93 eV above the valence-band top and 4.26 eV below the conduction-band bottom. (+2/+1) lies 1.29 eV above the valence-band top and 3.90 eV below the conduction-band bottom. (+1/0) lies 2.77 eV above the valence-band top and 2.42 eV below the conduction-band bottom. (0/−1) lies 3.52 eV above the valence-band top and 1.67 eV below the conduction-band bottom.", "Counting from the valence-band top, the study from r²SCAN's energies, in HSE06's gap of 4.0 eV, has (+3/+2) at 0.64 eV; (+2/+1) at 1.06 eV; (+1/0) at 2.51 eV; (0/−1) at 2.71 eV. That puts (+3/+2) 3.32 eV, (+2/+1) 2.90 eV, (+1/0) 1.45 eV and (0/−1) 1.25 eV below HSE06's conduction-band bottom.", "At a charge of +1, it has 5 O at 1.89 to 2.11 Å, where Ba had 12 O at 2.75 to 2.96 Å (of which 7 O are now 3.22 to 3.96 Å away), and lies 1.0 Å off the site. At a charge of +2, with one unpaired electron and 67% of the atoms' spin on one Rh, it has 5 O at 1.87 to 2.06 Å, where Ba had 12 O at 2.75 to 2.96 Å (of which 7 O are now 3.24 to 3.97 Å away), and lies 1.0 Å off the site. At a charge of 0, with one unpaired electron and 82% of the atoms' spin on one Rh, it has 4 O at 1.99 to 2.08 Å, where Ba had 12 O at 2.75 to 2.96 Å (of which 8 O are now 3.27 to 4.06 Å away), and lies 1.4 Å off the site. At a charge of +3, with two unpaired electrons and 90% of the atoms' spin on two O and one Rh, it has 5 O at 1.87 to 2.09 Å, where Ba had 12 O at 2.75 to 2.96 Å (of which 7 O are now 3.21 to 3.95 Å away), and lies 1.0 Å off the site. At a charge of −1, it has 4 O at 2.07 Å, where Ba had 12 O at 2.75 to 2.96 Å (of which 8 O are now 3.33 to 4.27 Å away), and lies 1.6 Å off the site.", "The defect's own relaxation in DD-RSH-CAM gained 0.37 eV at +3, 0.24 eV at +2, 0.16 eV at +1, 0.07 eV at 0 and 0.05 eV at −1.", "At a charge of 0 the defect can capture a hole from the valence-band top, which frees 2.77 eV. The atoms then move, by 11.8 amu^½ Å in mass-weighted distance, and give 2.15 eV to phonons, so the emission peaks at 0.62 eV. Of that relaxation, 0.37 eV is the correction for the cell's size, mostly for the ions' polarisation beyond it. The motion and its forces are only those within the cell. Any error in DD-RSH-CAM's gap passes into these energies. So this capture's relaxation probably includes a step from one well to another, which one pair of parabolas doesn't describe, and no phonon energy, Huang–Rhys factor, barrier or width is given. This isn't the light of a transition within Rh's own d or f shells, which wasn't calculated. By these energies so much of what the capture frees goes to phonons that it would hardly give light, so its peak is only for information. This hybrid's light, as it's calculated here, wasn't checked against measurement.", "Where Rh has a partly filled d or f shell, its levels are less sure, since its starting structures and spins come from semilocal functionals, and a hybrid too can misplace such a shell.", "The search can miss holes that are trapped on separate anions, and the hybrid was given a further start for them only where its notes say so, on one choice of atoms. So a state with several holes may lie lower than any here, by some tenths of an eV or more, which would move or add levels on the valence band's side.", "No charge more positive than +3 was calculated, though it may reach one, so a level may be missing, and the formation energy too high."]}, "run_times": ["HSE06 single point, with a search for lower states, in our DFT code, 2 runs (60 atoms): 247 to 385 s each on 8 vCPUs (AMD EPYC, Intel Xeon).", "HSE06 relaxation, with a search for lower states, in our DFT code, 8 runs (60 atoms): 240 to 1,663 s each on 8 vCPUs (AMD EPYC, Intel Xeon).", "HSE06 band edges of the host in our DFT code (5 atoms): 7 s on 16 vCPUs (AMD EPYC).", "HSE06 relaxation of the host's own cell in our DFT code (5 atoms): 13 s on 8 vCPUs (AMD EPYC).", "HSE06 band edges of the host in our DFT code (5 atoms): 16 s on 8 vCPUs (Intel Xeon).", "DD-RSH-CAM single point, with a search for lower states, in our DFT code, 2 runs (60 atoms): 341 to 634 s each on 8 vCPUs (AMD EPYC, Intel Xeon).", "DD-RSH-CAM relaxation, with a search for lower states, in our DFT code, 7 runs (60 atoms): 403 to 2,831 s each on 8 vCPUs (AMD EPYC).", "DD-RSH-CAM band edges of the host in our DFT code (5 atoms): 13 s on 16 vCPUs (AMD EPYC).", "DD-RSH-CAM relaxation of the host's own cell in our DFT code (5 atoms): 23 s on 8 vCPUs (AMD EPYC).", "DD-RSH-CAM band edges of the host in our DFT code (5 atoms): 83 s on 8 vCPUs (Intel Xeon).", "HSE06 single point of a reference in our DFT code, 2 runs (1 atoms): 18 to 19 s each on 8 vCPUs (AMD EPYC).", "r²SCAN single point, with a search for lower states, in our DFT code, 6 runs (60 atoms): 25 to 304 s each on 8 vCPUs (AMD EPYC, Intel Xeon).", "r²SCAN single point of a reference in our DFT code, 2 runs (1 atoms): 2 to 3 s each on 8 vCPUs (AMD EPYC).", "G₀W₀ of the host in our DFT code (5 atoms): 6 s on 16 vCPUs (AMD EPYC).", "G₀W₀ of a doped supercell in our DFT code, 2 runs (60 atoms): 71 to 74 s each on 16 vCPUs (Intel Xeon)."]}